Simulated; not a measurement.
{"formula": "Ta13Nb3", "space_group": "Amm2", "property": "orbital make-up of the electronic states", "method": {"name": "r²SCAN, with Löwdin's projections of the states", "program": "our DFT code", "known_error": "In our tests on 61 crystals, our DFT code and VASP agreed within 0.05 eV on a centre and 1 point on a share nine times in ten, but another choice of orbitals often changes a share by 10 to 60% of itself, and typically moves a centre by 0.1 eV, or by 0.3 for an early metal's d and 0.7 for a metal's p."}, "notes": ["Our DFT code projects the states on free atoms' orbitals, made orthogonal by Löwdin's method, and our own script averages over energy, so counts and shares are approximate.", "A shell's centre is the mean energy of the middle 80% of its filled states, over all its element's atoms, and its marks are the means around their 10% and 90% points. Its count includes its share of the bonds, so a formally empty shell has one too.", "Energies are from the Fermi level, and states are counted down to −17 eV. A shell may have gaps between its marks, so its centre is a mean and needn't be a level. Weight in a distant band can pull a mark far out, and the centre too.", "Densities of states are of both spins, and are converged to about 5%, except beside narrow peaks and in dips. Those at the Fermi level are averaged over about 0.1 eV, so beside a steep edge they take in its tail.", "The rest of the states lies in shells that aren't named, such as most elements' outer s, or in no orbital, as between the atoms. Most metals' empty p shells aren't projected on, so their neighbours' counts and shares take in part of that weight.", "These states are calculated without spin–orbit coupling, which would split Ta 5d."], "values": {"filled_shells": {"Ta 5d": {"electrons_per_atom": 4.0, "centre_eV": -1.7, "lower_mark_eV": -3.7, "upper_mark_eV": -0.3}, "Nb 4d": {"electrons_per_atom": 4.3, "centre_eV": -1.69, "lower_mark_eV": -3.7, "upper_mark_eV": -0.3}}, "states_at_the_fermi_level_per_eV_per_atom": 1.28, "mean_states_per_eV_per_atom_in_ranges_from_the_fermi_level": {"−1.5 to 0 eV": 1.54, "−0.3 to 0 eV": 1.56, "0 to 0.3 eV": 1.1, "0 to 1.5 eV": 0.61}, "shares_at_the_fermi_level_percent": {"Ta 5d": 69, "Nb 4d": 16, "the rest": 15}, "states_at_the_fermi_level_per_eV_per_atom_of_its_element": {"Ta 5d": 1.09, "Nb 4d": 1.06}}, "structure": {"cell": {"a": 6.585, "b": 9.359, "c": 9.361}, "sites": [["Ta", "2a", 0, 0, 0], ["Ta", "2a", 0, 0, 0.4986], ["Ta", "2b", 0.5, 0, 0.0001], ["Ta", "4c", 0.2503, 0, 0.7489], ["Ta", "4d", 0, 0.2493, 0.2494], ["Ta", "4e", 0.5, 0.2493, 0.2493], ["Ta", "8f", 0.2504, 0.2497, 0.4993], ["Nb", "2b", 0.5, 0, 0.4984], ["Nb", "4c", 0.2504, 0, 0.2498]], "relaxed_in": "r²SCAN", "starting_structure": "a calculated one from the Alexandria database"}, "ground_state": {"method": "r²SCAN", "program": "our DFT code", "energy_above_hull_meV_per_atom": 10, "magnetic_order": "none"}, "notes_on_the_results": {"notes": ["Within 1.5 eV of the Fermi level the density of states, per eV and atom and averaged over about 0.1 eV, is highest (2.10) at the lower end of that range. Within 1.5 eV of the Fermi level it is lowest (0.26) at +1.45 eV."]}, "run_times": {"this_property": ["Our DFT code, r²SCAN single point with density of states (16 atoms, 6×6×6 k-mesh, 10×10×10 k-mesh for the density of states): 1.8 min on 16 vCPUs (AMD EPYC)."]}}